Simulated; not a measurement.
{"formula": "Li3Al2RhO6", "space_group": "C2/m", "property": "spin–orbit splittings at the band edges", "method": {"name": "r²SCAN with spin–orbit coupling", "program": "dft", "known_error": "In our tests on 11 semiconductors with no atom heavier than tellurium, r²SCAN's split-off energies were typically 5% under the measured ones (in Carrier and Wei, arXiv:cond-mat/0403409), while its gaps are usually too narrow, and its spin splittings have had only one test against measurement (Sakano et al., arXiv:1205.3005)."}, "notes": ["The bands, and so the gap, were made self-consistent with spin–orbit coupling, with no atom moved.", "The crystal has an inversion, which with time reversal keeps every level twofold, so no band's spins are split.", "Coordinates of k are in the reciprocal axes of the conventional cell.", "The remaining notes are on the crystal's structure and ground state.", "In our tests on compounds of Rh, Ir, Pd, Pt or Au with oxygen or a halogen, the gap in r²SCAN was typically 30 to 50% narrower than HSE06's, which may itself be too wide."], "values": {"r²SCAN_gap_without_the_coupling_eV": 2.82, "r²SCAN_gap_with_the_coupling_eV": 2.81, "valence_top_at": "zone-boundary point k = (0.5, 0.5, 0)", "conduction_bottom_at": "near k = (0.33, 0, −0.25)", "valence_spin_splitting_meV": 0, "valence_spin_splitting_coefficient_α_eV_Å": 0, "conduction_spin_splitting_meV": 0, "conduction_spin_splitting_coefficient_α_eV_Å": 0}, "structure": {"cell": {"a": 4.969, "b": 8.612, "c": 5.03, "beta": 109.29}, "sites": [["Li", "2a", 0, 0, 0], ["Li", "4g", 0, 0.3358, 0], ["Al", "4h", 0, 0.167, 0.5], ["Rh", "2d", 0, 0.5, 0.5], ["O", "4i", 0.2201, 0, 0.7217], ["O", "8j", 0.2492, 0.1769, 0.2801]], "relaxed_in": "r²SCAN", "starting_structure": "a calculated one, made by putting other elements into a structure from the Materials Project or the Crystallography Open Database and relaxing it with the learned potential PET-OMat"}, "ground_state": {"method": "r²SCAN", "program": "dft", "energy_above_hull_meV_per_atom": 0, "magnetic_order": "none"}, "notes_on_the_results": {"notes": ["Without the coupling, neither edge is a threefold level that lies clear of the other bands, so no split-off energy is given."]}, "run_times": {"this_property": ["r²SCAN+SOC single point with band energies (12 atoms, 100 k-points, with a search for the band edges over many further k-points): 12 s on 16 vCPUs (Intel Xeon)."]}}